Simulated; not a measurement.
{"formula": "Li2W2O7", "space_group": "P-1", "property": "point defect", "of": {"defect": "Nb on W's site", "site": ["W", "2i", 0.1873, 0.9507, 0.8354]}, "method": {"name": "r²SCAN supercell at one k-point, searched from several starting structures in PBEsol, relaxed in VASP, given its energies by single points in our DFT code, corrected for its size, and set against HSE06's band edges", "program": "VASP 6.6.1 for the supercells' structures, with our DFT code for their energies, our DFT code for the band edges and the permittivity, and pydefect 0.10.1 for the correction", "known_error": "Twenty-four acceptors' levels were 0.26 eV from measured ones on average, and mostly too deep, and localised holes were up to 0.8 eV too deep; formation energies were 0.5 eV off for Schottky and Frenkel pairs, nearly all in halides, and a like calculation of neutral oxygen vacancies was 0.8 eV off. All those tests but the oxygen vacancies' had VASP's energies for the supercells, and not our DFT code's. The cells weren't relaxed again in our DFT code, which would usually change the energies only slightly. A capture's relaxation and emission peak are more sensitive to that."}, "notes": ["Where Nb has a partly filled d or f shell, its levels are less sure, since r²SCAN misplaces such a shell.", "The remaining notes are on the crystal's structure and ground state.", "In a wide-gap oxide of Ti, V, Nb, Ta, Mo or W, the gap in r²SCAN is typically 0 to 15% below the measured edge of absorption, by our tests."], "caution": "The crystal's structure or ground state is in some doubt; see the notes after the results.", "structure": {"cell": {"a": 5.06, "b": 7.049, "c": 8.33, "alpha": 69.66, "beta": 77.44, "gamma": 84.82}, "sites": [["Li", "2i", 0.3093, 0.2394, 0.4046], ["Li", "2i", 0.1409, 0.5024, 0.7666], ["W", "2i", 0.1873, 0.9507, 0.8354], ["W", "2i", 0.3017, 0.7466, 0.3221], ["O", "2i", 0.0497, 0.1063, 0.6323], ["O", "2i", 0.0799, 0.7118, 0.8679], ["O", "2i", 0.1801, 0.9144, 0.0749], ["O", "2i", 0.1789, 0.5217, 0.3201], ["O", "2i", 0.3553, 0.6868, 0.5362], ["O", "2i", 0.3529, 0.2522, 0.7999], ["O", "2i", 0.4607, 0.0623, 0.266]], "relaxed_in": "r²SCAN", "starting_structure": "a calculated one from the Materials Project"}, "values": {"host_band_gap_eV": 5.11, "stable_charges": [2, 1, 0, -1], "transition_levels": [{"charges": "+2/+1", "above_valence_band_eV": 0.85, "below_conduction_band_eV": 4.26}, {"charges": "+1/0", "above_valence_band_eV": null, "below_conduction_band_eV": null}, {"charges": "0/-1", "above_valence_band_eV": 1.64, "below_conduction_band_eV": 3.47, "kind": "hole localised at the defect"}], "formation_energy_with_fermi_level_at_valence_band_top_eV": {"+2": -0.12, "+1": null, "0": 1.84, "-1": 3.48}, "formation_energy_with_fermi_level_in_mid_gap_eV": 0.93, "growth_for_these_energies": {"favours_the_defect": "most", "chemical_potentials_from_elements_at_0_K_eV": {"Nb": -7.43, "W": -5.99}, "in_equilibrium_with": ["O₂ gas at 1000 K and 1 bar", "solid Li₂WO₄ from the Materials Project", "solid LiNb₃O₈ from the Materials Project"]}, "unpaired_electrons": {"+2": 1, "+1": null, "0": 1, "-1": 0}, "capture_of_a_carrier": {"charge_before": 0, "captures": "electron", "zero_phonon_line_eV": 3.47, "relaxation_energy_eV": 1.36, "mean_phonon_energy_meV": 61, "huang_rhys_factor": 22.2, "classical_barrier_to_nonradiative_capture_eV": 0.81, "emission_peak_if_radiative_eV": 2.1, "emission_width_at_300_K_eV": 0.75}}, "ground_state": {"method": "r²SCAN", "program": "our DFT code", "energy_above_hull_meV_per_atom": 0, "magnetic_order": "none"}, "notes_on_the_results": {"notes": ["Charges from +3 to −1 were calculated, in a supercell of 88 atoms whose images lie 9.6 Å apart. There, at one mean-value k-point, away from Γ, VASP relaxed 17 defect structures with PBEsol, and then, with r²SCAN, the best at each charge that the defect held. A relaxation stops, often at its first step in the second functional, once it is predicted to gain under 4 meV more in the first or 8 meV in the second, and that gain is counted. One that runs out of steps may have up to 50 meV left. The size correction (after Kumagai and Oba) uses a static permittivity of 5.9 to 11.6 by axis. Of two sites it is on the one that is lowest at a charge of −1, by 0.29 eV in PBEsol. Its other charges were started only there, and on another site its levels may differ.", "Aligned by the mean electrostatic potential, HSE06's valence-band top lies 0.71 eV below r²SCAN's, and its conduction-band bottom 0.43 eV above r²SCAN's, whose gap is 3.96 eV with the supercell's settings. These values leave out spin–orbit coupling, which narrows the ground state's gap by 0.03 eV. Unless it is said below, a deep level stays put while those edges move, so its depth changes by that edge's shift.", "The formation energies and levels are from single points in our DFT code with r²SCAN, at the same k-point, on the structures that VASP relaxed: the perfect cell's and the defect's at charges of +2, +1, 0 and −1, and also as the trapped hole distorts it. The elements' energies are our DFT code's too, as the chemical potentials are. The structures, the spins, the orbitals that decide which states count and the relaxation that follows a capture are VASP's. So are r²SCAN's own gap and band edges above, and the energy by which the perfect crystal traps a carrier, which therefore compares only roughly with the energies here. Any other structure's energy is VASP's, plus the two codes' difference at the nearest of those charges.", "The level (+1/0) isn't settled, since if the localised hole comes out too deep, it comes out too near the valence band. At the level (0/−1) the hole is localised on a single O (one with 1 Li, 1 Nb and 1 W neighbours). Its energy is taken from the orbital that it empties, in the distorted cell with that orbital filled, since r²SCAN would spread it out, and moves with the valence-band top from r²SCAN to HSE06.", "At a charge of −1, it has 4 O at 1.79 to 2.02 Å, where W had 4 O at 1.73 to 1.91 Å. At a charge of +1, it has 6 O at 1.94 to 2.08 Å, where W had 5 O at 1.73 to 2.12 Å, and one O atom has moved 1.0 Å off its site, and two O have formed a bond of 1.50 Å. At a charge of +2, with one unpaired electron and 89% of the atoms' spin on two O, it has 6 O at 1.91 to 2.21 Å, where W had 5 O at 1.73 to 2.12 Å, and lies 0.4 Å off the site, and one O atom has moved 1.2 Å off its site, and two O have formed a bond of 1.34 Å. At a charge of 0 the defect has the localised hole. 72% of its orbital is on one O, with 15% on another O nearby. The first O's bond to W, of 1.81 Å, lengthens by 0.17 Å, its bond to Li, of 1.91 Å, lengthens by 0.06 Å, and its bond to Nb, of 2.36 Å, lengthens by 0.04 Å. Farther out, one Li at 4.76 Å moves most, by 0.58 Å outwards.", "At a charge of 0 the defect can capture an electron from the conduction-band bottom, which frees 3.47 eV. The atoms then move, by 3.2 amu^½ Å in mass-weighted distance, and give 1.36 eV to phonons, so the emission peaks at 2.10 eV. Of that relaxation, 0.36 eV is the correction for the cell's size, mostly for the ions' polarisation beyond it. The motion and its forces are only those within the cell. By the forces that set off that motion, the phonons' mean energy is 61 meV, and so the Huang–Rhys factor is 22. That makes the band 0.68 eV wide at half its height in the cold, and 0.75 eV at 300 K. The two states' parabolas cross 0.81 eV up, which is the classical barrier to capture without light. Any error in HSE06's gap passes into these energies. Stiff modes rule the phonons' mean energy, so the Huang–Rhys factor is a lower bound. This isn't the light of a transition within Nb's own d or f shells, which wasn't calculated. The electron is taken from its band's edge, though by this method it first traps itself in this crystal, by 0.77 eV, which would lower the zero-phonon line by as much. In our tests in GaN, this method's emission peaks were 0.15 to 0.9 eV too low.", "By this method a hole also traps itself in the perfect crystal, by 0.91 eV, so no more than the rest of its depth binds it to the defect.", "O₂ is taken as no richer than at 1000 K and 1 bar, and all else is at 0 K. With the Fermi level near enough to the valence-band top, or less than 1.63 eV below the conduction-band bottom, its energy is below zero, so it would form until it had pushed the Fermi level back.", "By this method, the last hole at a charge of +2 is bound hardly more deeply, if at all, than one that traps itself in the perfect crystal, which gains 0.91 eV with its self-interaction avoided. So it may belong or pass to the host, and that charge may not be stable. The charge 0 is stable by only 0.27 eV, which is within this method's error, so it may not be stable at all. This Nb has no valence electron left to give once the defect's charge is −1, so at +1 the further holes are on the host's atoms. Only the nearest neighbours are listed, so longer bonds may be left out. In such a compound of W, HSE06's gap may be too wide as well as too narrow, and the levels' depths err with it. The edges' error also passes into the formation energies of charged states, and of those with a shallow or localised carrier.", "With two or more holes, this defect may have a lower structure than the search found, since two O atoms can then bond, and not every pair was tried. So the values that this is likeliest to change aren't given, and the others are for the structures that were found.", "The remaining notes are on the crystal's structure and ground state.", "The crystal's relaxation moved far from the starting structure."]}, "run_times": {"this_property": ["Our DFT code, r²SCAN single point (22 atoms, 45 k-points): 18 s on 4 vCPUs (AMD EPYC).", "Our DFT code, HSE06 single point with band energies (22 atoms, 24 k-points, bands at 4 k-points): 87 s on 16 vCPUs (AMD EPYC).", "Our DFT code, r²SCAN single point with band energies (22 atoms, 72 k-points, bands at 4 k-points): 10 s on 16 vCPUs (AMD EPYC).", "Our DFT code, r²SCAN DFPT Γ-point phonons, permittivity and Born charges with their ground state (22 atoms, 45 k-points, further k-points of its own for the field's response): 45 s on 16 vCPUs (AMD EPYC).", "pydefect, finite-size charge corrections, 30 runs: 2 to 6 s each on 4 vCPUs, summing to 83 s.", "Our DFT code, r²SCAN single point, 6 runs (88 atoms, 1 k-point): from 14 s to 46 s (spin-polarised, charged cell) on 4 vCPUs (Intel Xeon), summing to 3.0 min.", "Our DFT code, r²SCAN single point with band energies (22 atoms, 72 k-points, bands at 14 k-points): 26 s on 4 vCPUs (Intel Xeon).", "Its runs, timed or not, include those on the perfect crystal, and any on an element, but not those behind its hull of competing phases."]}}